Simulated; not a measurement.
{"step": "HfI4* → HfI3* + I*", "face": "HfN(100)", "about": "Part of a network of reactions for the thermal atomic layer deposition of HfN on itself. The slab was cut from the crystal at rev-vdW-DF2's lattice (a = 4.529 Å), and is 6.9 Å thick, with its lowest 50% of atoms held and Hf and N outermost. In rev-vdW-DF2 it had the lowest surface energy of 6 endings with the film's own formula, of 6 low-index faces that aren't polar, each in its smallest cell. In rev-vdW-DF2's tests of this slab with Cl, CO and an adatom, a finer k-mesh than the energies' moved an energy of adsorption by up to 0.02 eV (1.1%), a wider cell (where the site was the same) by 0.01 eV (0.6%), and more held layers by 0.07 eV (3.0%), where the percentages are of those energies' mean size. Its low work function can bring the program's warning of density in the vacuum, but 7.5 Å more vacuum moved the energies of NH₃, NH₂ and Br by at most 0.001 eV (0.1% of their binding). Vibrations are taken on a rigid slab, so by the reduced mass the stretch of a bond to one of its N, other than H's, can be a quarter or more too low.", "method": "Plane-wave PAW DFT in our DFT code. rev-vdW-DF2 made the structures and vibrations, from starts that learned potentials proposed, and r²SCAN+rVV10, optB88-vdW and RPBE are single points on those structures. optB88-vdW is close kin to rev-vdW-DF2, so their agreement shows little, and RPBE has no dispersion, so it binds large fragments too weakly. A star marks what is adsorbed. Each fragment is alone in its cell on a clean face, where a film that grows is crowded and rough. Energies are electronic, with no zero-point energy unless they say so. The slab is Hf40N40, with its lowest 40 atoms held, in a cell of 1.03 nm² by 22.5 Å, with a dipole correction. Its k-mesh is 2×2 shifted for structures and 3×3 for energies, which are extrapolated from a Gaussian smearing of 0.2 eV. Each energy had a search for lower electronic states. rev-vdW-DF2's also tested for a magnet, and the other methods have spin only where it found one. Wavenumbers are with the slab held still, so by the reduced mass the stretch of a bond to one of its atoms is too low, by up to about half where that atom is much the lighter. Reactants and products are each at their lowest found, and apart, from runs that aren't among those timed here. For a metal complex that any cycle doses, a whole silane, H2, O2, O3 and N2O, that is only among the forms in which it lands from the gas. Free molecules and solids were relaxed in rev-vdW-DF2 too, in cells and meshes of their own, and each method has one cutoff for them and the slab. Atoms count as bonded within 1.22 times the sum of their covalent radii plus 0.1 Å, and hollows of different stacking aren't told apart.", "search": "The learned potential PET-MAD began 18 scans and 40 guesses with the bonds half made, and refined the lowest, which it also tried at 24 other places. Another learned potential climbed from 32 copies of the lowest tops. DFT tried 2 of the lowest paths, and a lower one may exist. Moves between sites and conformers are taken to be faster than the step. One calculator jumped between all these structures, which is the likely cause of any warning on its trajectory's energy.", "known_errors": ["Against 15 barriers of small molecules on Ru, Rh, Ir and NiAl, derived from measurements (three are those of functionals that match molecular beams, one of them RPBE), the mean absolute error was 0.41 eV (46% of the mean size) in rev-vdW-DF2, 0.50 (55%) in r²SCAN+rVV10, 0.35 (39%) in optB88-vdW and 0.16 (18%) in RPBE. On average rev-vdW-DF2 put the 7 from the gas 0.56 eV (77%) too low, the 5 splittings on the surface 0.29 eV (31%) too low and the 3 recombinations 0.28 eV (22%) too high. In rev-vdW-DF2, 29 differences between them of over 0.2 eV (0.87 on average) were 58% off, and 86% had the right sign. So rev-vdW-DF2 missed our pass mark (0.2 eV and 25%, with differences under 50% off and 85% right in sign). RPBE met it. Trends between faces are barely tested. No measured case had a halogen, a precursor or a large ligand, or was on Mo or a silicide.", "In all 26 whole reactions that were checked against tabulated enthalpies (of metal halides, carbonyls and RuO₄), all four methods put the way from the gaseous precursor to the film too far uphill, by a mean 1.6 to 1.9 eV a molecule (47% to 57% of the mean size). Their spread doesn't show this error, and how it's shared among the steps is unknown.", "A random 162 steps were searched again on PET-MAD alone, about three times as hard and from another seed. In rev-vdW-DF2 its top was over 0.1 eV lower (about 14% of a typical barrier) in 24, and that much higher in 11. Only 10 of the lower ones were converged saddles that lead to the products, and those were at most 0.5 eV lower.", "As a test of the program alone, VASP made r²SCAN+rVV10 single points on the same structures for 1099 steps of smaller fragments without spin. Its barriers differed from our DFT code's by a mean 0.004 eV (0.6% of their mean size), and by at most 0.03."], "outcome": "The top is a saddle that was converged on DFT's forces, with a negative curvature along its mode. DFT relaxations from its two sides gave the structures before and after it. Those could stop at 0.05 eV/Å, so either may be a shelf and no true minimum.", "top_above_the_reactants_eV": {"rev-vdW-DF2": 0.72, "r²SCAN+rVV10": 0.59, "optB88-vdW": 0.67, "RPBE": 0.63, "range": "0.13 eV, 20% of their mean size (0.13 eV without RPBE)"}, "top_above_the_free_molecule_eV": {"rev-vdW-DF2": -4.08, "r²SCAN+rVV10": -4.91, "optB88-vdW": -4.3, "RPBE": -2.1, "range": "2.81 eV, 73% of their mean size (0.83 eV without RPBE)", "signs": "agree"}, "reaction_energy_eV": {"rev-vdW-DF2": 0.51, "r²SCAN+rVV10": 0.3, "optB88-vdW": 0.45, "RPBE": 0.16, "range": "0.35 eV, 99% of their mean size (0.21 eV without RPBE)", "signs": "agree"}, "rates": {"about": "By transition-state theory, at kT/h over the highest in free energy of the top and the two sides, with no tunnelling, diffusion or count of equivalent paths. Where two fragments meet, a constant is per site, and is to be multiplied by both coverages. The adsorbate's atoms vibrate harmonically on a rigid slab, with imaginary modes and those under 50 cm⁻¹ raised to that, which understates the entropy of what is loosely bound.", "°C": [200, 300, 400], "forward": {"rev-vdW-DF2_zero_point_change_to_the_top_eV": -0.01, "rev-vdW-DF2_prefactor_over_the_top_at_300_°C_per_s": "5.5e+12", "log10_rate_constant_per_s": {"rev-vdW-DF2": [5.1, 6.5, 7.4], "r²SCAN+rVV10": [6.5, 7.6, 8.4], "optB88-vdW": [5.7, 7.0, 7.9], "RPBE": [6.1, 7.3, 8.1], "range": [1.4, 1.1, 1.0], "range_without_RPBE": [1.4, 1.1, 1.0]}}, "backward": {"rev-vdW-DF2_zero_point_change_to_the_top_eV": 0.0, "rev-vdW-DF2_prefactor_over_the_top_at_300_°C_per_s": "1.3e+12", "log10_rate_constant_per_s": {"rev-vdW-DF2": [9.9, 10.3, 10.5], "r²SCAN+rVV10": [9.0, 9.6, 9.9], "optB88-vdW": [9.8, 10.2, 10.5], "RPBE": [7.1, 8.0, 8.6], "range": [2.8, 2.3, 1.9], "range_without_RPBE": [0.9, 0.7, 0.6]}}, "from_the_gas": {"about": "Of an ideal gas that is trapped at every collision, and then either leaves or takes this step, on 15 sites a nm².", "collisions_per_site_and_s_at_10_Pa": [3100.0, 2800.0, 2600.0], "log10_chance_per_collision": {"rev-vdW-DF2": [0.0, 0.0, 0.0], "r²SCAN+rVV10": [0.0, 0.0, 0.0], "optB88-vdW": [0.0, 0.0, 0.0], "RPBE": [0.0, 0.0, 0.0], "range": [0.0, 0.0, 0.0], "range_without_RPBE": [0.0, 0.0, 0.0]}}}, "in_rev-vdW-DF2": {"apart": {"HfI4*": "Hf to 4 Hf and 1 N; I to 1 Hf (×4)", "HfI3*": "Hf to 4 Hf and 1 N; I to 1 Hf (×3)", "I*": "I to 1 Hf"}, "along_the_path": {"before": {"eV_against_the_top_on_the_structures_mesh": -0.69, "parting_Hf1–I4_Å": 2.88, "bonded": "Hf to 4 Hf and 1 N; I to 1 Hf (×4)"}, "top": {"eV_against_the_top_on_the_structures_mesh": 0.0, "parting_Hf1–I4_Å": 4.25, "bonded": "Hf to 4 Hf and 1 N; I to 1 Hf (×3); I to 2 Hf"}, "after": {"eV_against_the_top_on_the_structures_mesh": -0.08, "parting_Hf1–I4_Å": 5.25, "bonded": "Hf to 4 Hf and 1 N; I to 1 Hf (×4)"}}, "at_the_top": {"bonds_to_the_slab_Å": {"Hf1–N(s)": [2.12], "Hf1–Hf(s)": [3.13, 3.13, 3.15, 3.17], "I2–Hf(s)": [3.0], "I3–Hf(s)": [2.98], "I4–Hf(s)": [2.94, 3.48], "I5–Hf(s)": [2.96]}, "own_bonds_Å": {"Hf1–I2": 2.83, "Hf1–I3": 2.84, "Hf1–I5": 2.92}, "bader_charge_e": -1.02, "bader_charges_e": {"Hf1": 1.34, "I2": -0.58, "I3": -0.57, "I4": -0.62, "I5": -0.59}, "work_function_eV": {"clean": 2.87, "with_it": 4.02}, "d_band_centre_of_the_bonded_atoms_when_clean_eV": 1.44, "moment_of_the_cell_μB": 0.61, "largest_move_of_a_slab_atom_Å": 0.18, "wavenumbers_cm-1": "23i 30 34 41 51 57 62 80 85 88 106 118 122 156 165", "structure_Å": "Hf1 0.00 0.00 2.13; I2 -2.26 1.50 2.94; I3 2.46 -1.16 2.92; I4 3.04 2.92 2.74; I5 -1.37 -2.46 2.91; Hf(s) -2.09 1.04 -0.02; Hf(s) 1.05 2.07 0.02; Hf(s) 2.03 -1.03 -0.02; Hf(s) -1.07 -2.06 -0.01; N(s) -0.03 0.01 0.01; Hf(s) 4.02 3.04 -0.03"}}, "run_times": ["a search for a fragment's poses with the learned potential PET-MAD (85 atoms): 575 s on 16 vCPUs (AMD EPYC).", "a search for a step's saddles with the learned potential PET-MAD (85 atoms): 645 s on 16 vCPUs (Intel Xeon).", "rev-vdW-DF2 search for a saddle and its ends in our DFT code, with the learned potential PET-MAD choosing the steps (85 atoms): 1,537 s on 16 vCPUs (AMD EPYC).", "rev-vdW-DF2 relaxation of a slab in our DFT code (80 atoms): 41 s on 16 vCPUs (AMD EPYC).", "rev-vdW-DF2 single point on a slab in our DFT code, with a search for lower electronic states, 3 runs (80 to 85 atoms): 29 to 807 s each on 16 vCPUs (AMD EPYC).", "r²SCAN+rVV10 single point on a slab in our DFT code, with a search for lower electronic states, 2 runs (80 to 85 atoms): 399 to 2,745 s each on 16 vCPUs (Intel Xeon).", "optB88-vdW single point on a slab in our DFT code, with a search for lower electronic states, 2 runs (80 to 85 atoms): 164 to 826 s each on 16 vCPUs (Intel Xeon).", "RPBE single point on a slab in our DFT code, with a search for lower electronic states, 2 runs (80 to 85 atoms): 51 to 479 s each on 16 vCPUs (AMD EPYC).", "searches for saddles and their ends with a learned potential, and not DFT (85 atoms): 23 s on one shared H100.", "rev-vdW-DF2 force constants of an adsorbate by finite differences in our DFT code (85 atoms): 934 s on 16 vCPUs (AMD EPYC)."]}